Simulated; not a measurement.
{"formula": "BaCa2Al2Ge2", "space_group": "Immm", "property": "plasma frequency and Fermi velocity", "method": {"name": "r²SCAN", "program": "The DFT code and BoltzTraP2 26.3.1", "known_error": "In our tests on 28 metals, its plasma frequencies missed the measured ones by 13% in the median and were mostly too high, most of all in the magnets Fe and FeSn, at 1.7 and 2.6 times the measured."}, "notes": ["BoltzTraP2 interpolated the bands from 477 irreducible k-points. The sums over the Fermi surface are at 300 K, without spin–orbit coupling. The plasma frequency is Drude's, unscreened. All electrons are taken to have one mean free path λ, which isn't calculated. Correlations that make electrons heavier are left out."], "values": {"plasma_frequency_eV": 2.49, "rms_fermi_velocity_1e5_m_per_s": 4.83, "resistivity_times_mean_free_path_1e-16_ohm_m2": 39.1, "lowest_plasma_frequency_eV": 0.88, "highest_plasma_frequency_eV": 3.38, "resistivity_times_mean_free_path_along_best_axis_1e-16_ohm_m2": 21.8, "resistivity_times_mean_free_path_along_worst_axis_1e-16_ohm_m2": 281}, "structure": {"cell": {"a": 4.223, "b": 4.84, "c": 18.661}, "sites": [["Ba", "2a", 0, 0, 0], ["Ca", "4j", 0.5, 0, 0.1875], ["Al", "4i", 0, 0, 0.4285], ["Ge", "4j", 0.5, 0, 0.3522]], "relaxed_in": "r²SCAN", "starting_structure": "a calculated one from the Open Quantum Materials Database"}, "ground_state": {"method": "r²SCAN", "program": "dft", "energy_above_hull_meV_per_atom": 11, "magnetic_order": "none"}, "notes_on_the_results": {"notes": ["The plasma frequency is 3.38 eV along a, 2.51 along b and 0.88 along c, with a root mean square of 2.49. On their own k-mesh, these sums have 0.28 states per eV and atom at the Fermi level.", "The resistivity times λ is 21.8 × 10⁻¹⁶ Ω m² along a, 36.7 along b and 281 along c, with a harmonic mean of 39.1."]}, "run_times": {"this_property": ["r²SCAN single point with band energies (7 atoms, 243 k-points, bands at 76 k-points): 17 s on 4 vCPUs (AMD EPYC).", "r²SCAN single point with band energies, 4 runs (7 atoms, 243 k-points): from 7 s (bands at 197 k-points) to 11 s (bands at 477 k-points) on 16 vCPUs (AMD EPYC), summing to 36 s.", "BoltzTraP2, band interpolation and Boltzmann transport, 3 runs (7 atoms, 2 bands): from 3 s (76 irreducible k-points) to 3 s (477 irreducible k-points) on 4 vCPUs (AMD EPYC), summing to 9 s.", "Together these used 11 vCPU-minutes."]}}